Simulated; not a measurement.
{"formula": "Sr4Ca3MnO8", "space_group": "R-3m", "property": "phonon spectrum", "method": {"name": "harmonic phonons by finite displacements in r²SCAN+U", "program": "The DFT code for the forces and phonopy 4.13 for the interpolation, with our own scripts for the force constants and sums", "known_error": "In our tests of r²SCAN on magnetic insulators, mostly with a U, the highest optical frequency at Γ, without any longitudinal shift, was typically 1% from the measured one and at worst 35% (17 crystals), and the entropy, which lacks the spins' part, up to 22% too low (4)."}, "notes": ["The force constants are from frozen waves at 6 distinct wavevectors, on a superlattice that is at least 13 Å across.", "Its magnetic state has less symmetry than its space group, as has any distortion that comes with it, which can split modes, and where it makes two kinds of one named point, the softer is listed.", "The LO–TO splitting is from Born charges and ε∞ found by perturbation theory with PBEsol+U, on the crystal as relaxed in PBEsol+U, with a U of 3.9 eV on Mn, so the longitudinal modes and the highest frequency are less sure than the rest.", "The optical frequencies at Γ are without the shift of the longitudinal modes.", "The sums over the modes are given whether or not the crystal survives to each temperature, and leave out anharmonicity, thermal expansion and the spins' part.", "An instability between the calculated wavevectors could be missed, as could a weak one to a uniform strain.", "The Debye temperature is that of a Debye spectrum with the same mean frequency, and can lie far from the usual one, which rests on the sound waves.", "The dispersion's lines are in the reciprocal axes of the conventional cell, and run from Γ up to the wave that doubles the primitive cell. A point with * is interpolated, which is least sure for the lowest branches, and can make a real mode imaginary. At ζ = 0 the longitudinal modes have their shift for that direction. The moments make some equivalent directions unlike. Each line is only one of those, and its indices don't say which.", "Wavevectors q are in the reciprocal axes of the conventional cell.", "The remaining notes are on the crystal's structure and ground state.", "In our tests on oxides of divalent Mn or Ni, the gap in r²SCAN with a U was mostly too narrow, by up to 1.8 eV.", "r²SCAN+U can choose the wrong magnetic order, or give one to a crystal that really has none."], "caution": "The crystal's structure or ground state is in some doubt; see the notes after the results.", "structure": {"cell": {"a": 6.975, "c": 17.125}, "sites": [["Sr", "3a", 0, 0, 0], ["Sr", "9e", 0.5, 0, 0], ["Ca", "9d", 0.5, 0, 0.5], ["Mn", "3b", 0, 0, 0.5], ["O", "6c", 0, 0, 0.2449], ["O", "18h", 0.1648, 0.8352, 0.5774]], "relaxed_in": "r²SCAN+U (U = 1.7 eV on Mn)", "starting_structure": "a calculated one from the Alexandria database"}, "values": {"has_imaginary_modes": false, "highest_frequency_cm-1": 508, "optical_frequencies_at_gamma_cm-1": [25, 25, 65, 116, 116, 126, 126, 126, 135, 157, 157, 169, 172, 172, 189, 204, 204, 209, 209, 237, 257, 257, 272, 278, 278, 290, 290, 300, 300, 301, 308, 311, 311, 313, 314, 317, 317, 318, 369, 369, 373, 427, 468, 468, 469], "highest_longitudinal_frequency_at_gamma_cm-1": 506, "frequencies_at_zone_boundary_cm-1": {"q = (1/2, 0, 1/2)": [48, 63, 76, 86, 109, 114, 117, 123, 132, 149, 156, 157, 159, 162, 164, 186, 189, 191, 206, 210, 210, 221, 242, 259, 262, 265, 268, 276, 294, 295, 296, 301, 305, 308, 310, 317, 318, 326, 335, 336, 382, 393, 414, 415, 416, 418, 492, 498], "q = (0, 1/2, 1)": [51, 63, 92, 101, 103, 106, 111, 127, 144, 149, 153, 155, 157, 162, 182, 192, 198, 201, 205, 216, 223, 233, 245, 246, 252, 255, 260, 264, 284, 285, 303, 309, 310, 312, 314, 317, 320, 330, 334, 336, 339, 360, 414, 448, 449, 450, 455, 461], "q = (0, 0, 3/2)": [59, 59, 78, 78, 114, 114, 129, 133, 139, 143, 143, 144, 144, 160, 169, 186, 186, 212, 214, 214, 221, 221, 227, 241, 241, 271, 271, 290, 290, 291, 297, 302, 302, 306, 306, 306, 317, 327, 342, 342, 382, 398, 414, 414, 417, 417, 488, 508]}, "dispersion_cm-1": {"(ζ, 0, 0)": {"ζ = 0": [0, 0, 0, 25, 65, 66, 115, 116, 126, 126, 127, 135, 157, 161, 169, 172, 172, 189, 204, 204, 209, 232, 237, 257, 263, 272, 278, 290, 290, 300, 300, 301, 308, 311, 311, 313, 314, 317, 317, 318, 368, 369, 373, 427, 468, 468, 469, 500], "ζ = 3/4*": [50, 62, 77, 93, 106, 114, 125, 128, 132, 133, 139, 146, 156, 171, 176, 182, 195, 197, 197, 210, 220, 229, 244, 250, 254, 262, 271, 284, 292, 293, 296, 298, 305, 307, 307, 310, 317, 326, 330, 351, 357, 396, 401, 403, 428, 463, 472, 496], "ζ = 3/2": [51, 63, 92, 101, 103, 106, 111, 127, 144, 149, 153, 155, 157, 162, 182, 192, 198, 201, 205, 216, 223, 233, 245, 246, 252, 255, 260, 264, 284, 285, 303, 309, 310, 312, 314, 317, 320, 330, 334, 336, 339, 360, 414, 448, 449, 450, 455, 461]}, "(ζ, ζ, 0)": {"ζ = 0": [0, 0, 0, 25, 65, 66, 115, 116, 126, 126, 127, 135, 157, 161, 169, 172, 172, 189, 204, 204, 209, 232, 237, 257, 263, 272, 278, 290, 290, 300, 300, 301, 308, 311, 311, 313, 314, 317, 317, 318, 368, 369, 373, 427, 468, 468, 469, 500], "ζ = 1/3*": [57, 76, 80, 99, 113, 113, 118, 123, 128, 141, 155, 158, 166, 176, 176, 181, 187, 190, 206, 219, 230, 234, 241, 242, 251, 257, 262, 268, 289, 294, 301, 304, 305, 309, 311, 316, 320, 323, 328, 344, 375, 383, 401, 417, 426, 457, 467, 483], "ζ = 1/2": [51, 63, 92, 101, 103, 106, 111, 127, 144, 149, 153, 155, 157, 162, 182, 192, 198, 201, 205, 216, 223, 233, 245, 246, 252, 255, 260, 264, 284, 285, 303, 309, 310, 312, 314, 317, 320, 330, 334, 336, 339, 360, 414, 448, 449, 450, 455, 461]}, "(0, 0, ζ)": {"ζ = 0": [0, 0, 0, 25, 25, 83, 115, 115, 126, 126, 126, 140, 157, 157, 169, 172, 172, 200, 204, 204, 209, 209, 257, 257, 262, 278, 278, 290, 290, 298, 300, 300, 301, 309, 311, 311, 313, 314, 317, 317, 369, 369, 372, 427, 468, 468, 469, 506], "ζ = 3/4*": [43, 43, 54, 54, 95, 108, 121, 121, 128, 129, 129, 145, 153, 153, 169, 187, 187, 192, 192, 206, 221, 221, 253, 253, 270, 277, 277, 286, 286, 289, 298, 300, 306, 306, 310, 310, 312, 317, 326, 326, 373, 377, 377, 421, 455, 455, 478, 507], "ζ = 3/2": [59, 59, 78, 78, 114, 114, 129, 133, 139, 143, 143, 144, 144, 160, 169, 186, 186, 212, 214, 214, 221, 221, 227, 241, 241, 271, 271, 290, 290, 291, 297, 302, 302, 306, 306, 306, 317, 327, 342, 342, 382, 398, 414, 414, 417, 417, 488, 508]}}, "density_of_states": {"bin_width_cm-1": 40, "percent_of_modes": [0, 5, 8, 13, 11, 9, 11, 20, 7, 4, 5, 5, 2]}, "mean_frequency_cm-1": 249, "mean_frequency_by_element_cm-1": {"Sr": 155, "Ca": 228, "Mn": 113, "O": 320}, "debye_temperature_of_the_mean_frequency_K": 477, "widest_gap_cm-1": 0, "zero_point_energy_meV_per_atom": 46.2, "vibrational_free_energy_meV_per_atom": {"50 K": 46, "100 K": 44, "200 K": 31, "298 K": 10, "600 K": -97, "1000 K": -297}, "vibrational_entropy_J_per_K_mol_atoms": {"50 K": 1.8, "100 K": 6.6, "200 K": 17.1, "298 K": 25.2, "600 K": 41.4, "1000 K": 53.9}, "isochoric_heat_capacity_J_per_K_mol_atoms": {"50 K": 3.9, "100 K": 10.8, "200 K": 18.9, "298 K": 21.8, "600 K": 24.1, "1000 K": 24.6}, "isochoric_specific_heat_at_298_K_J_per_g_K": 0.533, "mean_on_site_force_constant_N_per_m": {"Sr": 145, "Ca": 136, "Mn": 64, "O": 104}, "rms_displacement_along_one_axis_at_298_K_Å": {"Sr": 0.076, "Ca": 0.078, "Mn": 0.161, "O": 0.094}, "rms_displacement_along_one_axis_at_0_K_Å": {"Sr": 0.038, "Ca": 0.046, "Mn": 0.062, "O": 0.062}, "rms_displacement_by_axis_at_298_K_Å": {"Sr": {"c": 0.08, "perpendicular to c": 0.075}, "Ca": {"c": 0.072, "perpendicular to c": 0.081}, "Mn": {"c": 0.123, "perpendicular to c": 0.177}, "O": {"c": 0.092, "perpendicular to c": 0.095}}}, "ground_state": {"method": "r²SCAN+U", "program": "dft", "energy_above_hull_meV_per_atom": 62, "magnetic_order": "antiferromagnetic", "kind_of_order_is_decided_in_this_method": false}, "notes_on_the_results": {"notes": ["The zone's boundary is listed only where a wave doubles the cell. The softest mode there has 72% of its kinetic energy on Mn and 17% on Sr, and moves the atoms mostly perpendicular to c. Mn moves furthest.", "The spectrum has no gap wider than 6 cm⁻¹.", "The forces are those of its calculated antiferromagnetic order at 0 K.", "The remaining notes are on the crystal's structure and ground state.", "The magnetic order is undecided, since the lowest states are too close to rank with confidence.", "The gap depends on the order: in r²SCAN+U and on the same k-points, another state, with a net moment of 5.0 μB per formula unit, has a gap that is 0.13 eV narrower."]}, "run_times": {"this_property": ["r²SCAN+U single point, 137 runs (spin-polarised): from 19 s (32 atoms, 32 k-points) to 1.7 min (64 atoms, 16 k-points) on 16 vCPUs, summing to 2.0 h.", "PBEsol+U single point (32 atoms, 24 k-points, spin-polarised): 41 s on 4 vCPUs (Intel Xeon).", "PBEsol+U single point (32 atoms, 90 k-points, spin-polarised): 20 s on 16 vCPUs (AMD EPYC).", "PBEsol+U relaxation (32 atoms, 24 k-points, spin-polarised, 6 steps): 15 s on 16 vCPUs (AMD EPYC).", "PBEsol+U single point with band energies, 3 runs (32 atoms, 90 k-points, spin-polarised): from 26 s (bands at 17 k-points) to 78 s (bands at 76 k-points) on 16 vCPUs (AMD EPYC), summing to 2.5 min.", "PBEsol+U DFPT permittivity and Born charges with their ground state (32 atoms, 24 k-points, further k-points of its own for the field's response, spin-polarised): 73 s on 16 vCPUs (AMD EPYC).", "phonopy, phonon spectrum and thermal properties from given force constants (16 atoms): 7 s on 4 vCPUs (AMD EPYC).", "phonopy, phonon density of states from given force constants (16 atoms): 4 s on 4 vCPUs (AMD EPYC).", "phonopy, phonon dispersion from given force constants (16 atoms): 2 s on 4 vCPUs (Intel Xeon).", "Together these used 33 vCPU-hours."]}}